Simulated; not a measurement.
{"defect": "a dangling bond on Si, backed by two O and one Si", "passivant": "Sb in place of the Si", "place": "1.4 Å into the amorphous SiO₂ from interface 1, strained Si₀.₇₅Ge₀.₂₅(110) under SiO₂", "stack": "SiO₂ on strained Si₀.₇₅Ge₀.₂₅(110)", "series": ["one dangling bond's passivants (at H123, a dangling bond on Si, backed by two O and one Si) in a stack of SiO₂ on strained Si₀.₇₅Ge₀.₂₅(110), by the passivant", "Sb in place of the Si on the dangling bonds in a stack of SiO₂ on strained Si₀.₇₅Ge₀.₂₅(110)", "Sb in place of the X (X is the site's own atom), at the dangling bond that H123 leaves in a stack of SiO₂ on Si(110), and in stacks of the same bonding, by the channel's share of Ge"], "model": "The clean cell has 231 atoms and is 10.9 × 11.5 Å in the plane. It repeats 19 Å of Si₀.₇₅Ge₀.₂₅ and 12 Å of amorphous SiO₂, with no vacuum. In the plane the Si₀.₇₅Ge₀.₂₅ has r²SCAN's lattice constant of Si (a = 5.444 Å). The alloy has its share of Ge in each plane, at random, but its atoms that bond to the film's anions are all Si, and so are those that bear H. Its band edges are those of a 16-atom cell, which in r²SCAN lay within 0.06 eV (about 10% of the gap) of the mean of six random 64-atom ones. The film is one small, fully bonded network of about 2.3 g/cm³, which stands in for the glass. The channel's atoms with one, two and three bonds to O number 10, 1 and 0 at interface 1, and 10, 0 and 0 at interface 2. The cell has the bonds of a model of SiO₂ on Si(110). That is one of 48 networks that were annealed by switching bonds under a model of springs, with six H atoms on chosen sorts of site. The learned potential PET-MAD relaxed the lowest, and r²SCAN chose among eight for a low energy, a clean gap, a small field in the channel and a usual density. The cell was aged until 47 anneals and pushes with PET-MAD proposed nothing that r²SCAN put 0.01 eV lower. r²SCAN then relaxed its atoms and its period. A real interface has many local structures, and this is only one.", "method": "Plane-wave PAW DFT in our DFT code, with waves that fade out about a cutoff of 510 eV and end at 561, the one k-point (¼, ¼, ¼) and 0.01 eV of Gaussian smearing. The meta-GGA r²SCAN and the screened hybrid HSE06 each relaxed all the atoms, at a fixed lattice. The learned potential PET-MAD, which knows no charge, relaxed 12 starts of the bare defect and 15 with the passivant, and proposed their forms. Rough neutral single points, and then the relaxed states' orbitals, suggested which charges could be stable with the Fermi level between about -1.6 and 2.5 eV on HSE06's scale below. No charge past ±4 was tried, nor past ±2 in a cell that differs from the clean one only by an O atom or an added H. r²SCAN relaxed the likeliest forms, and any that were built by rule, with the charge +1, 0 or −1 when bare and +2, +1, 0, −1 or −2 with the passivant. HSE06 relaxed the lowest of them, and further starts. Each charge's lowest state was then solved again with a free spin and a search for lower electronic states. A charge counts only if it stays at the defect, and its periodic images are removed by this study's own solution of Komsa and Pasquarello's model for layered dielectrics. The single points are only of the charges that HSE06 holds. So small a cell can't show a shallow level. A layer's band edges are calculated apart, in the same functional on a k-mesh, and lined up by the potential at its inner atoms. They are the bulk material's, and lack a thin layer's confinement, though a monolayer's are those of the lone sheet. A crystal's have r²SCAN's shift from spin–orbit coupling, which nothing else has, and a glass's lie in the tails of its bands. No energy has vibrations or temperature.", "known_errors": "Against 10 measured activation energies of H₂'s reaction with dangling bonds and of the H's loss, with zero-point terms, HSE06 was 0.35 eV off on average (16% of their size). That missed our marks, but beat predicting no change between like cases. The others' mean misses were: HISS 0.36 eV (17%), r²SCAN 0.39 eV (18%). At the Si and Ge of a channel, its barriers counted from H₂ in the gas were on average 0.33 eV too low (21%), and its energies to free an H atom 0.48 eV too high (18%). Some of the measured barriers count from H₂ dissolved in the oxide, which could move that first error by 0.1 eV (6%) either way. Those are all in Si, SiGe, SiC or SiO₂, and no other material's, passivant's or step's energy was checked. r²SCAN's anharmonic X–H stretches were on average 2.6% from 12 measured ones, some of them on free surfaces. That failed our check, as it did no better between like cases than predicting no change. Against 10 measured levels of dangling bonds at Si and SiC under SiO₂, HSE06 was 0.58 eV off on average (28% of the gap). That failed our check, as it did no better between like cases than predicting no change. On Si its +1/0 levels were on average 0.31 eV too low (28%), and its 0/−1 levels 0.13 eV too high (12%). On SiC those of a C adatom over a second-layer C, which may not be the measured centre, were 2.01 eV too high (62%). Against 46 measured levels of main-group defects in bulk crystals, placed in the middle of such stacks' channels, HSE06 gave a value for 43, and was 0.13 eV off on average (7% of the gap). That missed our marks, but beat predicting no change between like cases. Against 24 measured levels of transition metals placed likewise, HSE06 was 0.18 eV off on average (13% of the gap). That passed our check. Against 9 measured levels in insulators, which are less surely assigned, HSE06 gave a value for 7, and was 0.54 eV off on average (8% of the insulator's calculated gap), mostly too low. That missed our marks, but beat predicting no change between like cases. Against 36 measured valence offsets at insulators, HSE06 was 0.73 eV off on average (36% of their size), mostly too low. That missed our marks, but beat predicting no change between like cases. HSE06's isotropic hyperfine couplings were a median of 22% from 9 measured ones. That missed our marks, but beat predicting no change between like cases. A 4×4 k-mesh moved r²SCAN's formation energies of seven defects by up to 0.03 eV (about 1%) in a stack on Si that is 12 Å wide, and a Si vacancy's by 0.18 eV (about 5%) in one of 11 Å. The search for forms had one round unless the method says two, and it can miss a lower one, above all in a glass. After one round, a harder search put some charge over 0.1 eV lower in r²SCAN in 18 of 70 random defects, by 0.55 eV on average (19% of those formation energies) and up to 1.3. After two, a third round did so in 8 of 50 others, by 0.47 eV on average (23% of those formation energies) and up to 1.0. A state with fewer than two unpaired electrons had our DFT code's light search for lower electronic states, and its standard one lowered none of 180 such states. In 139 defects, VASP's r²SCAN levels on the same structures differed by 0.02 eV on average (0.8% of the first layer's HSE06 gap). In 73 cases drawn at random, a wider search from another seed found a passivated form over 0.1 eV lower in r²SCAN for 21, by up to 3.44 eV (74% of its binding energy). In 69 cases, VASP's r²SCAN binding energy on the same structures differed by 0.03 eV on average (0.5%).", "notes": ["Bare: The defect may have further levels in its own layer's wider gap, since a charge whose orbital lies in the bands of Si₀.₇₅Ge₀.₂₅ can't be kept on it here.", "Bare: At a level outside the gap of Si₀.₇₅Ge₀.₂₅, one of the two charges would in time give its carrier to those bands. It stays at the defect here, since this thin cell's gap is wider or its own atoms hold it.", "With the passivant: Other charges were tried only in r²SCAN, which gave none that HSE06 took up. This cell can't show a shallow level.", "With the passivant: The defect may have further levels in its own layer's wider gap, since a charge whose orbital lies in the bands of Si₀.₇₅Ge₀.₂₅ can't be kept on it here."], "conventions": "Edges, levels and orbitals count from each functional's own valence edge of Si₀.₇₅Ge₀.₂₅, where that layer comes nearest to the bare defect. A built-in field makes that edge vary with depth, which moves any energy that changes the charge. A binding energy is what it takes to remove the passivant, and a reaction energy is negative where passivation gives energy off. A solid element has its r²SCAN structure, a dense k-mesh, and no spin unless it's Cr, Mn, Fe, Co or Ni. An energy at an edge or at mid-gap has the Fermi level there in Si₀.₇₅Ge₀.₂₅, and each defect in its lowest held charge. Atoms keep their numbers in the clean stack, added ones follow those, and z runs across the layers. Each near atom is at its periodic image nearest the defect, so a bond may cross the cell's edge. An IAO charge is an atom's charge in our DFT code's intrinsic atomic orbitals.", "band_edges_eV": {"HSE06": {"Si₀.₇₅Ge₀.₂₅": {"valence": 0.0, "conduction": 0.9}, "amorphous SiO₂": {"valence": -3.81, "conduction": 3.66}}, "HISS": {"Si₀.₇₅Ge₀.₂₅": {"valence": 0.0, "conduction": 1.16}, "amorphous SiO₂": {"valence": -4.32, "conduction": 4.22}}, "TASK": {"Si₀.₇₅Ge₀.₂₅": {"valence": 0.0, "conduction": 0.82}, "amorphous SiO₂": {"valence": -3.56, "conduction": 4.94}}, "r²SCAN": {"Si₀.₇₅Ge₀.₂₅": {"valence": 0.0, "conduction": 0.55}, "amorphous SiO₂": {"valence": -3.21, "conduction": 3.16}}, "G₀W₀ from HSE06, in the bulk crystal, on HSE06's scale, with no like correction to the defect's levels": {"known_error": "G₀W₀'s edges aren't shown to be better than the hybrids'. It has no vertex terms or vibrations, its gap of Si is 1.41 eV, or 26% over the 1.12 measured at room temperature, and a start from r²SCAN made seven crystals' gaps 6 to 15% narrower.", "Si₀.₇₅Ge₀.₂₅": {"valence": -0.55, "conduction": 0.61}}}, "reaction_energy_at_mid-gap_eV": {"exchanging atoms with rhombohedral Sb and Si": {"HSE06": 1.16, "HISS": 1.26, "r²SCAN": 1.14}}, "effect on the gap of Si₀.₇₅Ge₀.₂₅": {"bare, it has a deep level in the gap; with the passivant, it is neutral across the gap": ["HSE06", "HISS", "r²SCAN"]}, "lowest_held_charges_as_the_Fermi_level_rises_through_that_gap": {"bare": {"HSE06": ["+1", "0"], "HISS": ["+1", "0"], "TASK": ["0"], "r²SCAN": ["+1", "0"]}, "passivated": {"HSE06": ["0"], "HISS": ["0"], "r²SCAN": ["0"]}}, "charge_transition_levels_eV": {"bare": {"+1/0": {"HSE06": 0.35, "HISS": 0.49, "TASK": -0.01, "r²SCAN": 0.05}, "0/−1": {"HSE06": 1.23, "HISS": 1.6, "TASK": 1.16, "r²SCAN": 0.96}}, "passivated": "No deep level was found."}, "agreement_of_the_functionals": {"all_give_the_reaction_with_the_elements_one_sign": true, "all_give_one_effect_on_the_gap": true}, "bare_at_mid-gap_in_HSE06": [{"charge": "0", "net_spin_moment_mu_B": 1, "atoms": [{"atom": "Si122", "bonds_angstrom": {"O228": 1.623, "O189": 1.63, "Si113": 2.337}, "bond_angles_degrees": [111.4, 112.2, 114.5], "iao_charge": 1.03, "iao_charge_in_the_clean_stack": 1.2}], "largest_move_of_a_host_atom_angstrom": {"within 5 Å": 0.04, "beyond": 0.02}, "hirshfeld_spins": {"Si122": 0.56, "Si113": 0.13}, "hyperfine_couplings_MHz": [{"atom": "Si122", "isotope": "Si-29", "isotropic": -709.2, "principal_values": [-823.1, -655.8, -648.6]}, {"atom": "Si113", "isotope": "Si-29", "isotropic": -157.4, "principal_values": [-186.9, -146.4, -138.8]}, {"atom": "O189", "isotope": "O-17", "isotropic": -50.6, "principal_values": [-64.8, -44.1, -42.9]}, {"atom": "O228", "isotope": "O-17", "isotropic": -46.8, "principal_values": [-63.7, -39.0, -37.7]}], "localised_orbitals": [{"eV": -0.23, "spin": "up", "filling": 1.0, "share_on_the_near_atoms": 0.67, "largest_shares": {"Si122": 0.37, "Si113": 0.14}}], "included_correction_for_periodic_images_eV": 0.0}], "passivated_in_HSE06": [{"charge": "0", "net_spin_moment_mu_B": 0, "atoms": [{"atom": "Sb232", "bonds_angstrom": {"O228": 1.936, "O189": 1.95, "Si113": 2.619}, "bond_angles_degrees": [97.4, 98.3, 101.6], "iao_charge": 1.17}], "new_bonds_angstrom": {"Si113–Sb232": 2.62, "O189–Sb232": 1.95, "O228–Sb232": 1.94}, "largest_move_of_a_host_atom_angstrom": {"within 5 Å": 0.25, "beyond": 0.16}, "included_correction_for_periodic_images_eV": 0.0, "near_atoms_angstrom": {"Sb232": [0.0, 0.0, 0.0], "O228": [1.36, 1.36, 0.26], "O189": [1.14, -1.55, 0.33], "Si113": [-0.09, 0.05, -2.62], "O202": [-1.54, -1.75, 2.2], "O193": [-2.16, 2.17, -1.26], "Si157": [2.06, -2.64, -0.39], "Si154": [1.96, 2.75, -0.24], "O205": [-2.08, -2.41, -1.46], "Si118": [-1.33, 2.05, -2.69], "Si117": [-1.21, -2.0, -2.81], "O163": [-2.29, 0.95, 2.85], "Si130": [-2.62, -0.64, 2.68], "O226": [3.2, -1.91, -1.28], "O197": [0.99, 3.64, -1.2], "O186": [1.22, -3.63, -1.37], "O175": [-3.72, -0.69, 1.47]}}], "charges_tried_and_not_held_with_the_passivant": {"r²SCAN": {"+2": "a hole lay in the stack's own filled states, wholly or in part", "+1": "a hole lay in the stack's own filled states, wholly or in part", "−1": "an electron lay in the stack's own empty states, wholly or in part", "−2": "an electron lay in the stack's own empty states, wholly or in part"}}, "run_times": ["r²SCAN relaxation in our DFT code, 8 runs (230 to 231 atoms): 51 to 164 s each on 16 vCPUs (AMD EPYC).", "search of the defect's forms with the learned potential PET-MAD, 2 runs (230 atoms): 242 to 288 s each on 16 vCPUs (AMD EPYC).", "r²SCAN single point with a search for lower states in our DFT code, 4 runs (230 to 231 atoms): 101 to 208 s each on 16 vCPUs (AMD EPYC).", "r²SCAN rough single points on the proposed forms in our DFT code, 4 runs (230 atoms): 52 to 141 s each on 16 vCPUs (AMD EPYC, Intel Xeon).", "HSE06 relaxation in our DFT code (231 atoms): 279 s on 16 vCPUs (AMD EPYC).", "HSE06 single point with a search for lower states in our DFT code, 4 runs (230 to 231 atoms): 31 to 48 s each on one H200.", "HSE06 relaxation in our DFT code, 4 runs (230 atoms): 14 to 27 s each on one H200.", "HISS single point with a search for lower states in our DFT code, 4 runs (230 to 231 atoms): 48 to 81 s each on one H200.", "TASK single point with a search for lower states in our DFT code, 4 runs (230 to 231 atoms): 124 to 234 s each on 16 vCPUs (AMD EPYC).", "r²SCAN relaxation in our DFT code, 10 runs (230 atoms): 11 to 21 s each on one H100.", "r²SCAN single point with a search for lower states in our DFT code (230 atoms): 12 s on one H100.", "HSE06 relaxation in our DFT code (230 atoms): 19 s on one H100.", "HSE06 single point with a search for lower states in our DFT code (230 atoms): 36 s on one H100.", "HISS single point with a search for lower states in our DFT code (230 atoms): 49 s on one H100."]}